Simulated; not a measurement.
{"formula": "La6FeAl2", "space_group": "P-62m", "property": "plasma frequency and Fermi velocity", "method": {"name": "r²SCAN", "program": "The DFT code and BoltzTraP2 26.3.1", "known_error": "In our tests on 28 metals, its plasma frequencies missed the measured ones by 13% in the median and were mostly too high, most of all in the magnets Fe and FeSn, at 1.7 and 2.6 times the measured."}, "notes": ["BoltzTraP2 interpolated the bands from 1269 irreducible k-points. The sums over the Fermi surface are at 300 K, without spin–orbit coupling. The plasma frequency is Drude's, unscreened. All electrons are taken to have one mean free path λ, which isn't calculated. Correlations that make electrons heavier are left out.", "These are the figures of the magnetic order that is given, and can change much with that order.", "The remaining notes are on the crystal's structure and ground state.", "r²SCAN puts the magnetic metals Cr, Fe and Co too low in energy beside many of their compounds, so one that has been made can seem unstable, most of all where that element is among its competing phases.", "r²SCAN can give a metal moments that are too large, or that the real one lacks, and can choose the wrong order."], "caution": "The crystal's structure or ground state is in some doubt; see the notes after the results.", "structure": {"cell": {"a": 8.27, "c": 4.639}, "sites": [["La", "3f", 0.419, 0, 0], ["La", "3g", 0.7674, 0, 0.5], ["Fe", "1a", 0, 0, 0], ["Al", "2d", "1/3", "2/3", 0.5]], "relaxed_in": "r²SCAN", "starting_structure": "a calculated one from the Alexandria database"}, "values": {"plasma_frequency_eV": 1.5, "rms_fermi_velocity_1e5_m_per_s": 2.0, "resistivity_times_mean_free_path_1e-16_ohm_m2": 47.9, "lowest_plasma_frequency_eV": 1.24, "highest_plasma_frequency_eV": 1.93, "resistivity_times_mean_free_path_along_best_axis_1e-16_ohm_m2": 33.2, "resistivity_times_mean_free_path_along_worst_axis_1e-16_ohm_m2": 61.6}, "ground_state": {"method": "r²SCAN", "program": "dft", "energy_above_hull_meV_per_atom": 94, "magnetic_order": "antiferromagnetic"}, "notes_on_the_results": {"notes": ["The plasma frequency is 1.24 eV in the ab plane and 1.93 along c, with a root mean square of 1.50. On their own k-mesh, these sums have 0.66 states per eV and atom at the Fermi level.", "The resistivity times λ is 61.6 × 10⁻¹⁶ Ω m² in the ab plane and 33.2 along c, with a harmonic mean of 47.9.", "The remaining notes are on the crystal's structure and ground state.", "The crystal's relaxation moved far from the starting structure.", "In its magnetic order, a distortion shifts atoms by up to 0.03 Å, which is averaged out in the structure that is given."]}, "run_times": {"this_property": ["r²SCAN single point with band energies, 11 runs (18 atoms, 180 k-points, spin-polarised): from 88 s (bands at 33 k-points) to 7.6 min (bands at 423 k-points) on 16 vCPUs, summing to 46 min.", "BoltzTraP2, band interpolation and Boltzmann transport, 5 runs (18 atoms, 26 bands): from 5 s (72 irreducible k-points) to 20 s (1,269 irreducible k-points) on 4 vCPUs (AMD EPYC), summing to 45 s.", "Together these used 12 vCPU-hours."]}}